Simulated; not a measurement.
{"formula": "K2CdZnF6", "space_group": "Fm-3m", "property": "relaxed structure and formation energy", "method": {"name": "r²SCAN", "program": "dft", "known_error": "On oxides and halides in our tests, it missed measured formation enthalpies by 0.07 eV per atom and volumes by 1% on average. Its competing phases and elements may have used any of our builds. Put on one zero, their energies agreed within 0.13 meV per atom in nine of ten, but about one magnetic run in fifty ended in another state."}, "notes": ["A learned potential took the relaxation's first steps, and DFT finished it. No distortion of lower symmetry was looked for, except any that an order of spins or orbitals brings, so the crystal may be unstable against one.", "The hull is built from a list of measured and predicted phases of these elements, in the same method. Most of those were relaxed by a learned potential and then loosely by DFT, which in a few left the potential's cell as it was.", "The formation energy is relative to bcc K, hcp Cd, hcp Zn and F₂ molecules.", "Our list of phases has no other structure of this formula, so none was compared.", "The gap of a halide in r²SCAN is typically 25 to 35% too narrow, by our tests."], "structure": {"cell": {"a": 8.421}, "sites": [["K", "8c", 0.25, 0.25, 0.25], ["Cd", "4a", 0, 0, 0], ["Zn", "4b", 0.5, 0.5, 0.5], ["F", "24e", 0.2609, 0, 0]], "relaxed_in": "r²SCAN", "before_relaxation": {"source": "a calculated one from the Alexandria database", "space_group": "Fm-3m", "cell": {"a": 8.586}, "sites": [["K", "8c", 0.25, 0.25, 0.25], ["Cd", "4a", 0, 0, 0], ["Zn", "4b", 0.5, 0.5, 0.5], ["F", "24e", 0.2607, 0, 0]]}}, "values": {"formation_energy_eV_per_atom": -2.761, "energy_above_hull_meV_per_atom": 10, "cohesive_energy_eV_per_atom": 3.71, "band_gap_eV": 4.06, "gap_is_direct": true, "least_direct_gap_eV": 4.06, "density_g_per_cm3": 4.11, "volume_Å3_per_atom": 14.93, "magnetic_order": "none", "dimensions_of_bonding": 3, "is_polar": false, "nearest_neighbours_Å": {"Zn–F": 2.01, "Cd–F": 2.2, "K–F": 2.98}, "neighbours": {"K": "12 F at 2.98 Å [KF₁₂ cuboctahedron]", "Cd": "6 F at 2.20 Å [CdF₆ octahedron]", "Zn": "6 F at 2.01 Å [ZnF₆ octahedron]", "F": "1 Zn at 2.01 Å, 1 Cd at 2.20 Å (Zn–F–Cd 180°) and 4 K at 2.98 Å"}, "shortest_distances_of_other_pairs_Å": {"K–Cd": 3.65, "K–Zn": 3.65}, "lowest_mixture_of_other_formulas": [{"formula": "KCdF3", "space_group": "Pnma", "share_of_atoms": 0.5, "formation_energy_eV_per_atom": -2.707, "structure_is_from": "the Materials Project"}, {"formula": "KZnF3", "space_group": "Pm-3m", "share_of_atoms": 0.5, "formation_energy_eV_per_atom": -2.836, "structure_is_from": "the Materials Project"}], "energy_above_that_mixture_meV_per_atom": 10}, "notes_on_the_results": {"notes": ["Through its 6 F, Cd shares corners with 6 Zn. Through its 6 F, Zn shares corners with 6 Cd. That count leaves out K.", "No moments survive from a start with parallel spins.", "The band gap is direct, at Γ."]}, "run_times": {"relaxation_and_ground_state": ["The learned potential PET-MAD, first guess at the structure, which DFT may not use (10 atoms): 20 s on 4 vCPUs (AMD EPYC).", "r²SCAN single point, 2 runs (10 atoms): 10 s (4×4×4 k-mesh, spin-polarised) and 10 s (7×7×7 k-mesh) on 4 vCPUs (Intel Xeon).", "r²SCAN relaxation (10 atoms, 4×4×4 k-mesh, 5 steps): 12 s on 4 vCPUs (Intel Xeon).", "r²SCAN single point with band energies, 2 runs (10 atoms, 4×4×4 k-mesh): 7 s (bands at 2 k-points) and 11 s (bands at 32 k-points) on 4 vCPUs (Intel Xeon).", "Together these used 4.7 vCPU-minutes."]}}